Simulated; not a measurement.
{"formula": "Li4Mn3Ti3Sn2O16", "space_group": "Cm", "property": "relaxed structure and formation energy", "method": {"name": "r²SCAN+U (U = 1.7 eV on Mn and 1.4 eV on Ti)", "program": "dft", "known_error": "On oxides and halides with a U in our tests, it missed measured formation enthalpies by 0.03 eV per atom and volumes by 1% on average. Its competing phases and elements may have used any of our builds. Put on one zero, their energies agreed within 0.13 meV per atom in nine of ten, but about one magnetic run in fifty ended in another state."}, "notes": ["A learned potential took the relaxation's first steps, and DFT finished it. No distortion of lower symmetry was looked for, except any that an order of spins or orbitals brings, so the crystal may be unstable against one.", "The values with spin–orbit coupling rest on a further run, with no atom moved and the spins started along c. All the others leave it out.", "The hull is built from a list of measured and predicted phases of these elements, in the same method. Most of those were relaxed by a learned potential and then loosely by DFT, which in a few left the potential's cell as it was.", "The energies of the metals with a U, and of O₂, F₂ and Cl₂, each have a shift that is fitted to measured formation enthalpies.", "A label such as Li1 counts that element's sites, in the structure's order.", "In our tests on oxides, the gap in r²SCAN with a U missed measured ones by 0.5 eV on average, and was about as often too wide as too narrow.", "r²SCAN+U can choose the wrong magnetic order, or give one to a crystal that really has none."], "caution": "Some of these results are doubtful; see the notes after them.", "structure": {"cell": {"a": 10.566, "b": 5.87, "c": 9.715, "beta": 92.15}, "sites": [["Li", "2a", 0, 0, 0], ["Li", "2a", 0.0131, 0, 0.5029], ["Li", "2a", 0.3345, 0, 0.4097], ["Li", "2a", 0.6616, 0, 0.9085], ["Mn", "2a", 0.8354, 0, 0.2232], ["Mn", "4b", 0.4181, 0.246, 0.7218], ["Ti", "2a", 0.1718, 0, 0.7302], ["Ti", "4b", 0.0907, 0.2532, 0.225], ["Sn", "2a", 0.3378, 0, 1.0004], ["Sn", "2a", 0.6766, 0, 0.5019], ["O", "2a", 0.003, 0, 0.8132], ["O", "2a", 0.0159, 0, 0.3179], ["O", "2a", 0.1688, 0, 0.1151], ["O", "2a", 0.3349, 0, 0.6233], ["O", "2a", 0.4788, 0, 0.8438], ["O", "2a", 0.5232, 0, 0.345], ["O", "2a", 0.6551, 0, 0.1159], ["O", "2a", 0.8523, 0, 0.6046], ["O", "4b", 0.0989, 0.2411, 0.6103], ["O", "4b", 0.2354, 0.2671, 0.3545], ["O", "4b", 0.2506, 0.2201, 0.8559], ["O", "4b", 0.432, 0.2506, 0.1048]], "relaxed_in": "r²SCAN+U (U = 1.7 eV on Mn and 1.4 eV on Ti)", "before_relaxation": {"source": "a calculated one from the Materials Project", "space_group": "Cm", "cell": {"a": 10.693, "b": 5.948, "c": 9.848, "beta": 92.46}, "sites": [["Li", "2a", 0, 0, 0], ["Li", "2a", 0.0068, 0, 0.5013], ["Li", "2a", 0.3342, 0, 0.4042], ["Li", "2a", 0.6621, 0, 0.9038], ["Mn", "2a", 0.8329, 0, 0.2226], ["Mn", "4b", 0.416, 0.2461, 0.721], ["Ti", "2a", 0.1702, 0, 0.7269], ["Ti", "4b", 0.089, 0.2532, 0.2233], ["Sn", "2a", 0.3366, 0, 0.9984], ["Sn", "2a", 0.6726, 0, 0.5], ["O", "2a", 0.0023, 0, 0.8125], ["O", "2a", 0.014, 0, 0.316], ["O", "2a", 0.1672, 0, 0.1143], ["O", "2a", 0.3329, 0, 0.6211], ["O", "2a", 0.4785, 0, 0.8443], ["O", "2a", 0.5205, 0, 0.343], ["O", "2a", 0.652, 0, 0.1146], ["O", "2a", 0.8483, 0, 0.6034], ["O", "4b", 0.0964, 0.2408, 0.6091], ["O", "4b", 0.2328, 0.2684, 0.3523], ["O", "4b", 0.249, 0.2188, 0.8529], ["O", "4b", 0.4289, 0.251, 0.1053]]}}, "values": {"formation_energy_eV_per_atom": -2.488, "energy_above_hull_meV_per_atom": 37, "band_gap_eV": 0.46, "gap_is_direct": true, "least_direct_gap_eV": 0.46, "density_g_per_cm3": 4.58, "volume_Å3_per_atom": 10.75, "magnetic_order": "ferrimagnetic", "kind_of_order_is_decided_in_this_method": false, "net_moment_μB_per_formula_unit": 5.0, "formation_energy_with_spin_orbit_eV_per_atom": -2.486, "band_gap_with_spin_orbit_eV": 0.46, "dimensions_of_bonding": 3, "is_polar": true, "nearest_neighbours_Å": {"Li–O": 1.8, "Ti–O": 1.92, "Mn–O": 1.93, "Sn–O": 2.03}, "neighbours": {"Li1 and Li2": "4 O at 1.80 to 2.07 Å [LiO₄, with angles of 92 to 123°]", "Li3": "4 O (2 at 1.95, 1 at 2.07 and 1 at 2.11 Å) [LiO₄ tetrahedron, angles 105 to 115°]", "Li4": "4 O (2 at 1.97, 1 at 2.01 and 1 at 2.02 Å) [LiO₄ tetrahedron, angles 104 to 113°]", "Mn1": "6 O (1 at 2.09, 3 at 2.14 and 2 at 2.17 Å) [MnO₆ octahedron, angles 78 to 101°]", "Mn2": "6 O (4 at 1.93 to 1.99 and 2 at 2.23 to 2.24 Å) [MnO₆ octahedron, uneven bonds, angles 79 to 100°]", "Ti1 and Ti2": "6 O at 1.92 to 2.04 Å [TiO₆ octahedron, angles 82 to 97°]", "Sn1 and Sn2": "6 O at 2.03 to 2.18 Å [SnO₆ octahedron, angles 76 to 98°]", "O1": "1 Li at 1.82 Å, 2 Mn at 1.94 Å and 1 Ti at 1.98 Å", "O2": "1 Li at 1.80 Å, 2 Ti at 1.92 Å and 1 Mn at 2.09 Å", "O3 and O6": "2 Ti at 2.01 to 2.02 Å, 1 Li at 2.07 to 2.11 Å and 1 Sn at 2.14 to 2.18 Å", "O4": "2 Mn at 1.93 Å, 1 Ti at 2.04 Å and 1 Li at 2.07 Å", "O5 and O8": "2 Mn at 1.96 to 1.99 Å, 1 Li at 2.00 to 2.01 Å and 1 Sn at 2.07 to 2.17 Å", "O7": "2 Ti at 1.93 Å, 1 Li at 2.02 Å and 1 Mn at 2.14 Å", "O9, O10, O11 and O12": "1 Li at 1.94 to 1.97 Å, 1 Ti at 1.94 to 2.01 Å, 1 Sn at 2.03 to 2.10 Å and 1 Mn at 2.14 to 2.24 Å"}, "shortest_distances_of_other_pairs_Å": {"Li–Ti": 2.72, "Li–Mn": 2.81, "Mn–Mn": 2.89, "Ti–Ti": 2.9, "Mn–Ti": 2.97, "Ti–Sn": 3.1, "Mn–Sn": 3.21, "Li–Sn": 3.4, "Li–Li": 3.53}, "lowest_mixture_of_other_formulas": [{"formula": "Li2MnTi3O8", "space_group": "P2_13", "share_of_atoms": 0.333, "formation_energy_eV_per_atom": -2.959, "structure_is_from": "the Materials Project"}, {"formula": "SnO2", "space_group": "P4_2/mnm", "share_of_atoms": 0.214, "formation_energy_eV_per_atom": -1.968, "structure_is_from": "the Materials Project"}, {"formula": "Li2TiO3", "space_group": "C2/c", "share_of_atoms": 0.214, "formation_energy_eV_per_atom": -2.877, "structure_is_from": "the Materials Project"}, {"formula": "Mn3O4", "space_group": "I4_1/amd", "share_of_atoms": 0.167, "formation_energy_eV_per_atom": -2.061}, {"formula": "Li2MnO3", "space_group": "C2/m", "share_of_atoms": 0.071, "formation_energy_eV_per_atom": -2.198, "structure_is_from": "the Materials Project"}], "energy_above_that_mixture_meV_per_atom": 37}, "notes_on_the_results": {"notes": ["Through its 4 O, each Li shares edges with 0 to 2 Mn and 0 to 2 Ti, and corners with 1 to 5 Mn, 1 to 5 Ti and 3 Sn. Through its 6 O, Mn1 shares edges with 1 Li, 4 Ti and 1 Sn, and corners with 4 Li and 2 Sn. Through its 6 O, Mn2 shares edges with 1 Li, 2 Mn, 2 Ti and 1 Sn, and corners with 4 Li and 2 Sn. Through its 6 O, Ti1 shares edges with 1 Li, 4 Mn and 1 Sn, and corners with 4 Li and 2 Sn. Through its 6 O, Ti2 shares edges with 1 Li, 2 Mn, 2 Ti and 1 Sn, and corners with 4 Li and 2 Sn. Through its 6 O, Sn1 shares edges with 2 Mn and 1 Ti, and corners with 6 Li, 2 Mn and 4 Ti. Through its 6 O, Sn2 shares edges with 1 Mn and 2 Ti, and corners with 6 Li, 4 Mn and 2 Ti.", "The formation energy is relative to bcc Li, Mn's fitted energy, Ti's fitted energy, grey Sn and O₂'s fitted energy.", "No other structure of this formula was found to lie lower.", "The magnetic order is undecided, since most of the net moment is that of Mn spins, alone or in chains or layers, on which the other spins' couplings largely cancel, and no order was obtained that differs only in that these alternate.", "Occupations of the d shells' natural orbitals, out of 1 for each spin, with U = 1.7 eV on Mn and 1.4 eV on Ti: Mn1, majority 1.00, 0.99 × 2, 0.98 × 2 and minority 0.11, 0.10, 0.04, 0.03 × 2; Mn2, majority 1.00 × 2, 0.99, 0.98, 0.46 and minority 0.25, 0.16, 0.09, 0.07, 0.06; Ti1, 0.31, 0.29, 0.17, 0.16, 0.15 in both spins; Ti2, majority 0.30, 0.29, 0.20, 0.16, 0.15 and minority 0.31, 0.29, 0.17, 0.15 × 2.", "The electrons with a U may settle in several states, and this is the lowest that a search found in this cell.", "The band gap is direct, at the zone-boundary point k = (0.5, 0.5, −0.5). Both edges of the gap belong to the majority spin. The conduction bands are as low at a point near k = (0.16, 0.45, −0.38), to within 0.01 eV. Here k is in the reciprocal axes of the conventional cell."]}, "run_times": {"relaxation_and_ground_state": ["The learned potential PET-OMat, first guess at the structure, which DFT may not use (28 atoms): 9 s on 4 vCPUs (AMD EPYC).", "r²SCAN+U single point, 23 runs (spin-polarised): from 5 s (28 atoms, 18 k-points, light settings) to 2.1 min (56 atoms, 64 k-points) on 16 vCPUs, summing to 15 min.", "r²SCAN+U search for the lowest filling of the orbitals, 2 runs (28 atoms, spin-polarised, light settings): 51 s (12 k-points) and 1.8 min (9 k-points) on 4 vCPUs (Intel Xeon).", "r²SCAN+U relaxation, 3 runs (spin-polarised): from 79 s (28 atoms, 60 k-points, 7 steps) to 3.5 min (56 atoms, 36 k-points, 6 steps) on 16 vCPUs (Intel Xeon), summing to 6.6 min.", "r²SCAN+U single point with band energies, 4 runs (28 atoms, spin-polarised): from 15 s (48 k-points, bands at 17 k-points) to 2.5 min (128 k-points, bands at 261 k-points) on 16 vCPUs, summing to 5.3 min.", "r²SCAN+U+SOC single point with band energies (28 atoms, 48 k-points, bands at 17 k-points): 49 s on 16 vCPUs (AMD EPYC).", "Together these used 7.6 vCPU-hours."]}}